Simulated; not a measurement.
{"step": "HCOOH* + O* → HCOO* + OH*", "face": "W(110)", "about": "Part of a network of reactions for the thermal atomic layer deposition of W on itself. The slab was cut from the crystal at rev-vdW-DF2's lattice (a = 3.172 Å), and is 6.7 Å thick, with its lowest 50% of atoms held. In rev-vdW-DF2's tests of this slab with Cl, CO and an adatom, a finer k-mesh than the energies' moved an energy of adsorption by up to 0.04 eV (2.1%), a wider cell (where the site was the same) by 0.010 eV (0.5%), and more held layers by 0.02 eV (0.8%), where the percentages are of those energies' mean size.", "method": "Plane-wave PAW DFT in our DFT code. rev-vdW-DF2 made the structures and vibrations, from starts that learned potentials proposed, and r²SCAN+rVV10, optB88-vdW and RPBE are single points on those structures. optB88-vdW is close kin to rev-vdW-DF2, so their agreement shows little, and RPBE has no dispersion, so it binds large fragments too weakly. A star marks what is adsorbed. Each fragment is alone in its cell on a clean face, where a film that grows is crowded and rough. Energies are electronic, with no zero-point energy unless they say so. The slab is W64, with its lowest 32 atoms held, in a cell of 1.14 nm² by 22.5 Å, with a dipole correction. Its k-mesh is 3×3 for structures and 3×3 for energies, which are extrapolated from a Gaussian smearing of 0.2 eV. Each energy had a search for lower electronic states. rev-vdW-DF2's also tested for a magnet, and the other methods have spin only where it found one. Wavenumbers are with the slab held still, so by the reduced mass the stretch of a bond to one of its atoms is too low, by up to about half where that atom is much the lighter. Reactants and products are each at their lowest found, and apart, from runs that aren't among those timed here. Atoms count as bonded within 1.22 times the sum of their covalent radii plus 0.1 Å, and hollows of different stacking aren't told apart.", "search": "The learned potential PET-MAD began 18 scans and 40 guesses with the bonds half made, and refined the lowest, which it also tried at 24 other places. Another learned potential climbed from 32 copies of the lowest tops. DFT tried 2 of the lowest paths, and a lower one may exist. Moves between sites and conformers are taken to be faster than the step. One calculator jumped between all these structures, which is the likely cause of any warning on its trajectory's energy.", "known_errors": ["Against 15 barriers of small molecules on Ru, Rh, Ir and NiAl, derived from measurements (three are those of functionals that match molecular beams, one of them RPBE), the mean absolute error was 0.41 eV (46% of the mean size) in rev-vdW-DF2, 0.50 (55%) in r²SCAN+rVV10, 0.35 (39%) in optB88-vdW and 0.16 (18%) in RPBE. On average rev-vdW-DF2 put the 7 from the gas 0.56 eV (77%) too low, the 5 splittings on the surface 0.29 eV (31%) too low and the 3 recombinations 0.28 eV (22%) too high. In rev-vdW-DF2, 29 differences between them of over 0.2 eV (0.87 on average) were 58% off, and 86% had the right sign. So rev-vdW-DF2 missed our pass mark (0.2 eV and 25%, with differences under 50% off and 85% right in sign). RPBE met it. Trends between faces are barely tested. No measured case had a halogen, a precursor or a large ligand, or was on Mo or a silicide.", "A random 162 steps were searched again on PET-MAD alone, about three times as hard and from another seed. In rev-vdW-DF2 its top was over 0.1 eV lower (about 14% of a typical barrier) in 24, and that much higher in 11. Only 10 of the lower ones were converged saddles that lead to the products, and those were at most 0.5 eV lower.", "As a test of the program alone, VASP made r²SCAN+rVV10 single points on the same structures for 1099 steps of smaller fragments without spin. Its barriers differed from our DFT code's by a mean 0.004 eV (0.6% of their mean size), and by at most 0.03."], "outcome": "The top is a saddle that was converged on DFT's forces, with a negative curvature along its mode. DFT relaxations from its two sides gave the structures before and after it. Those could stop at 0.05 eV/Å, so either may be a shelf and no true minimum.", "top_above_the_reactants_eV": {"rev-vdW-DF2": 0.41, "r²SCAN+rVV10": 0.38, "optB88-vdW": 0.47, "RPBE": 0.47, "range": "0.09 eV, 21% of their mean size (0.09 eV without RPBE)"}, "reaction_energy_eV": {"rev-vdW-DF2": 0.19, "r²SCAN+rVV10": 0.17, "optB88-vdW": 0.2, "RPBE": 0.29, "range": "0.12 eV, 56% of their mean size (0.03 eV without RPBE)", "signs": "agree"}, "rates": {"about": "By transition-state theory, at kT/h over the highest in free energy of the top and the two sides, with no tunnelling, diffusion or count of equivalent paths. Where two fragments meet, a constant is per site, and is to be multiplied by both coverages. The adsorbate's atoms vibrate harmonically on a rigid slab, with imaginary modes and those under 50 cm⁻¹ raised to that, which understates the entropy of what is loosely bound.", "°C": [200, 300, 400], "forward": {"rev-vdW-DF2_zero_point_change_to_the_top_eV": -0.12, "rev-vdW-DF2_prefactor_over_the_top_at_300_°C_per_s": "4.7e+12", "log10_rate_constant_per_s": {"rev-vdW-DF2": [9.6, 10.2, 10.6], "r²SCAN+rVV10": [9.9, 10.4, 10.8], "optB88-vdW": [8.9, 9.6, 10.1], "RPBE": [8.9, 9.6, 10.1], "range": [1.0, 0.8, 0.7], "range_without_RPBE": [1.0, 0.8, 0.7]}}, "backward": {"rev-vdW-DF2_zero_point_change_to_the_top_eV": -0.1, "rev-vdW-DF2_prefactor_over_the_top_at_300_°C_per_s": "4.3e+12", "log10_rate_constant_per_s": {"rev-vdW-DF2": [11.4, 11.6, 11.8], "r²SCAN+rVV10": [11.4, 11.6, 11.8], "optB88-vdW": [10.8, 11.2, 11.4], "RPBE": [11.8, 11.9, 12.0], "range": [1.0, 0.7, 0.6], "range_without_RPBE": [0.6, 0.4, 0.4]}}}, "in_rev-vdW-DF2": {"apart": {"HCOOH*": "O to 2 W; C to 1 W; O to 1 W", "O*": "O to 3 W", "OH*": "O to 3 W", "HCOO*": "O to 2 W (×2); C to 2 W"}, "along_the_path": {"before": {"eV_against_the_top_on_the_structures_mesh": -0.31, "parting_O4–H5_Å": 0.99, "forming_H5–O6_Å": 2.18, "bonded": "O to 2 W; C to 3 W; O to 1 W; O to 3 W"}, "top": {"eV_against_the_top_on_the_structures_mesh": 0.0, "parting_O4–H5_Å": 1.29, "forming_H5–O6_Å": 1.18, "bonded": "O to 2 W; C to 1 W; O to 1 W; O to 3 W"}, "after": {"eV_against_the_top_on_the_structures_mesh": -0.25, "parting_O4–H5_Å": 2.7, "forming_H5–O6_Å": 0.98, "bonded": "O to 2 W; C to 3 W; O to 1 W; O to 3 W"}}, "at_the_top": {"bonds_to_the_slab_Å": {"O1–W(s)": [2.1, 2.21], "C2–W(s)": [2.28], "O4–W(s)": [2.1], "O6–W(s)": [2.15, 2.16, 2.2]}, "own_bonds_Å": {"O1–C2": 1.41, "C2–H3": 1.1, "C2–O4": 1.4, "H5–O6": 1.18}, "bader_charge_e": -2.02, "bader_charges_e": {"O1": -1.09, "C2": 0.65, "H3": 0.08, "O4": -1.07, "H5": 0.62, "O6": -1.2}, "work_function_eV": {"clean": 5.02, "with_it": 4.81}, "d_band_centre_of_the_bonded_atoms_when_clean_eV": 0.0, "largest_move_of_a_slab_atom_Å": 0.21, "wavenumbers_cm-1": "1026i 180 203 278 293 364 396 420 494 581 650 862 994 1088 1234 1293 1315 2988", "structure_Å": "O1 0.00 0.00 1.67; C2 1.37 0.23 1.91; H3 1.77 -0.39 2.72; O4 1.59 1.59 2.12; H5 0.56 2.34 1.97; O6 -0.22 2.99 1.35; W(s) -0.80 1.30 0.07; W(s) 0.16 -1.29 0.02; W(s) 2.19 1.39 0.12; W(s) -1.65 3.96 0.05; W(s) 1.14 4.00 0.01"}}, "run_times": ["a search for a fragment's poses with the learned potential PET-MAD (69 atoms): 514 s on 16 vCPUs (Intel Xeon).", "a search for a step's saddles with the learned potential PET-MAD (70 atoms): 1,674 s on 16 vCPUs (Intel Xeon).", "rev-vdW-DF2 search for a saddle and its ends in our DFT code, with the learned potential PET-MAD choosing the steps (70 atoms): 1,112 s on 16 vCPUs (AMD EPYC).", "rev-vdW-DF2 relaxation of a slab in our DFT code (64 atoms): 78 s on 16 vCPUs (Intel Xeon).", "rev-vdW-DF2 single point on a slab in our DFT code, with a search for lower electronic states, 3 runs (64 to 70 atoms): 35 to 565 s each on 16 vCPUs (AMD EPYC, Intel Xeon).", "r²SCAN+rVV10 single point on a slab in our DFT code, with a search for lower electronic states, 2 runs (64 to 70 atoms): 104 to 196 s each on 16 vCPUs (AMD EPYC, Intel Xeon).", "optB88-vdW single point on a slab in our DFT code, with a search for lower electronic states, 2 runs (64 to 70 atoms): 75 to 134 s each on 16 vCPUs (AMD EPYC, Intel Xeon).", "RPBE single point on a slab in our DFT code, with a search for lower electronic states, 2 runs (64 to 70 atoms): 36 to 45 s each on 16 vCPUs (AMD EPYC).", "searches for saddles and their ends with a learned potential, and not DFT (70 atoms): 18 s on one shared H100.", "rev-vdW-DF2 force constants of an adsorbate by finite differences in our DFT code (70 atoms): 2,080 s on 16 vCPUs (Intel Xeon)."]}